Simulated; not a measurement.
{"formula": "TlBa2FeO5", "space_group": "Cmc2_1", "property": "altermagnetism and spin splitting", "method": {"name": "r²SCAN+U (U = 2.5 eV on Fe)", "program": "dft", "known_error": "Its classing of a given order agreed with a second analysis for all 137 antiferromagnets in our tests, so it is as sure as the calculated order and structure."}, "notes": ["The values leave out spin–orbit coupling.", "The remaining notes are on the crystal's structure and ground state.", "In our tests on oxides, the gap in r²SCAN with a U missed measured ones by 0.5 eV on average, and was about as often too wide as too narrow.", "r²SCAN+U can choose the wrong magnetic order, or give one to a crystal that really has none."], "values": {"is_altermagnet": false, "largest_spin_moment_within_a_sphere_μB": 3.69, "best_other_order_less_best_altermagnet_meV_per_magnetic_atom": -78}, "structure": {"cell": {"a": 3.511, "b": 15.579, "c": 10.78}, "sites": [["Tl", "4a", 0, 0.2157, 0], ["Ba", "4a", 0, 0.1115, 0.3383], ["Ba", "4a", 0, 0.1257, 0.7096], ["Fe", "4a", 0, 0.4468, 0.5714], ["O", "4a", 0, 0.0425, -0.0004], ["O", "4a", 0, 0.2913, 0.3652], ["O", "4a", 0, 0.328, 0.6318], ["O", "4a", 0, 0.354, 0.0214], ["O", "4a", 0, 0.4976, 0.726]], "relaxed_in": "r²SCAN+U (U = 2.5 eV on Fe)", "starting_structure": "a calculated one from the Alexandria database"}, "ground_state": {"method": "r²SCAN+U", "program": "dft", "energy_above_hull_meV_per_atom": 49, "magnetic_order": "antiferromagnetic"}, "notes_on_the_results": {"notes": ["In the calculated order, spins are opposed in all of the Fe–Fe pairs at 3.51 Å. The real crystal's pattern can be another.", "It isn't an altermagnet, since a translation takes one spin's atoms to the other's, which makes the two spins' bands the same at every k-point. Of the orders that were searched, the best altermagnet lies 78 meV per Fe higher. That compares the best order of each sort on the structure and k-points of the search's rougher runs, and so leaves out what each gains by relaxing."]}}